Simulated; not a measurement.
{"formula": "CsAuS", "space_group": "Cmcm", "property": "infrared spectrum", "method": {"name": "r²SCAN+rVV10, from the harmonic vibrations at Γ and the Born charges, with the response to a field in r²SCAN", "program": "dft", "known_error": "In our tests of r²SCAN on 200 measured infrared and Raman lines of 41 crystals, half of the frequencies were within 1.6% and nine in ten within 7%, soft ones worst, but no intensity was compared with a measurement."}, "notes": ["By symmetry, the optical modes are 2Ag + 2B1g + 2B3g, seen in Raman spectra alone; 3B1u + 3B2u + 2B3u, seen in infrared spectra alone; and Au, seen in neither.", "Only a few kinds of bond are examined in naming a mode's motion, so it may also stretch others.", "The lines are at their harmonic, transverse frequencies. Stability away from Γ wasn't calculated. Intensities are areas, averaged over directions and for a mole of the formula as it's written. A relative one has the largest as 100, and is null where symmetry forbids the line. Brackets give the direction of the field that is absorbed. Only the main shares of the kinetic energy are given.", "The values leave out spin–orbit coupling.", "The remaining notes are on the crystal's structure and ground state.", "The gap in r²SCAN+rVV10 is typically 20 to 30% too narrow, by our tests.", "With spin–orbit coupling a gap in r²SCAN+rVV10 is usually too narrow, so it needn't be nearer the real one than the gap without."], "caution": "The crystal's structure or ground state is in some doubt; see the notes after the results.", "structure": {"cell": {"a": 6.92, "b": 8.431, "c": 6.633}, "sites": [["Cs", "4c", 0, 0.377, 0.25], ["Au", "4a", 0, 0, 0], ["S", "4c", 0, 0.8076, 0.25]], "relaxed_in": "r²SCAN+rVV10", "starting_structure": "a calculated one from the Materials Project"}, "values": {"infrared_active_lines": 8, "strongest_line_cm-1": 324, "its_intensity_km_per_mol": 111, "total_intensity_km_per_mol": 260, "highest_polar_longitudinal_frequency_cm-1": 340, "lines": [{"frequency_cm-1": 28, "symmetry": "B1g", "relative_intensity": null, "raman_active": true, "kinetic_energy": "Cs 80%, S 20%"}, {"frequency_cm-1": 44, "symmetry": "B1u (∥ c)", "relative_intensity": 14, "raman_active": false, "kinetic_energy": "Cs 58%, Au 34%"}, {"frequency_cm-1": 54, "symmetry": "Au", "relative_intensity": null, "raman_active": false, "kinetic_energy": "Au 100%"}, {"frequency_cm-1": 66, "symmetry": "B3u (∥ a)", "relative_intensity": 11, "raman_active": false, "kinetic_energy": "Cs 58%, Au 42%"}, {"frequency_cm-1": 67, "symmetry": "Ag", "relative_intensity": null, "raman_active": true, "kinetic_energy": "Cs 100%"}, {"frequency_cm-1": 71, "symmetry": "B3g", "relative_intensity": null, "raman_active": true, "kinetic_energy": "Cs 100%"}, {"frequency_cm-1": 72, "symmetry": "B1u (∥ c)", "relative_intensity": 0, "raman_active": false, "kinetic_energy": "Au 90%"}, {"frequency_cm-1": 73, "symmetry": "B2u (∥ b)", "relative_intensity": 19, "raman_active": false, "kinetic_energy": "Cs 63%, Au 32%"}, {"frequency_cm-1": 87, "symmetry": "B2u (∥ b)", "relative_intensity": 0, "raman_active": false, "kinetic_energy": "Au 92%"}, {"frequency_cm-1": 131, "symmetry": "B1g", "relative_intensity": null, "raman_active": true, "kinetic_energy": "S 80%, Cs 20%"}, {"frequency_cm-1": 178, "symmetry": "B3u (∥ a)", "relative_intensity": 27, "raman_active": false, "kinetic_energy": "S 91%"}, {"frequency_cm-1": 323, "symmetry": "Ag", "relative_intensity": null, "raman_active": true, "kinetic_energy": "S 100%", "motion": "stretches Au–S"}, {"frequency_cm-1": 323, "symmetry": "B3g", "relative_intensity": null, "raman_active": true, "kinetic_energy": "S 100%", "motion": "stretches Au–S"}, {"frequency_cm-1": 324, "symmetry": "B1u (∥ c)", "relative_intensity": 100, "raman_active": false, "kinetic_energy": "S 79%, Au 21%", "motion": "stretches Au–S"}, {"frequency_cm-1": 325, "symmetry": "B2u (∥ b)", "relative_intensity": 61, "raman_active": false, "kinetic_energy": "S 78%, Au 22%", "motion": "stretches Au–S"}]}, "ground_state": {"method": "r²SCAN+rVV10", "program": "dft", "energy_above_hull_meV_per_atom": 0, "magnetic_order": "none"}, "notes_on_the_results": {"notes": ["The Born charges, as means over directions and each element's atoms, are 1.35 for Cs, 0.10 for Au and −1.45 for S. A line's dipole needn't follow from the mean Born charges, since their principal values run from −0.55 to 1.38 for Au and from −1.88 to −0.91 for S.", "The remaining notes are on the crystal's structure and ground state.", "Learned potentials relaxed some other structures of this formula and put them higher, and DFT didn't calculate them, so one may still be lower."]}, "run_times": {"this_property": ["r²SCAN+rVV10 finite-difference Γ-point phonons with their ground state (6 atoms, 72 k-points): 21 s on 16 vCPUs (AMD EPYC).", "r²SCAN DFPT permittivity and Born charges with their ground state (6 atoms, 72 k-points, further k-points of its own for the field's response): 25 s on 4 vCPUs (AMD EPYC).", "Together these used 7.3 vCPU-minutes."]}}